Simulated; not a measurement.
{"formula": "Sc2Zr5In", "space_group": "Amm2", "property": "optical response and colour of a metal", "method": {"name": "r²SCAN", "program": "dft", "known_error": "In our tests on 21 metals, its reflectance near 633 nm missed the measured one by 4 percentage points in the median, but by 19 to 28 in copper, TiN and AuAl₂, and in an earlier test by 38 in VN."}, "notes": ["The spectrum is that of independent particles, without local fields or spin–orbit coupling. The free electrons' damping isn't calculated, but taken as 0.1 eV. The transitions between bands are smeared by 0.1 eV, and their lifetimes, which would smooth peaks and dips, are left out.", "A reflectance is a flat surface's at normal incidence, and the colour is that of its mirror reflection in daylight. They and ε are means over polarisations. The film is free-standing and has that mean ε, and the sunlight is AM1.5G. The sphere is far smaller than the wavelength, and a value for a range is a mean over photon energy.", "The lowest plasmon is taken as the first energy at which ε₁ rises through zero with an ε₂ under 2, or under 5 if that zero is sharp. The strongest peak of energy loss can lie far higher. Over 8 eV ε₁ often grazes zero, so the plasmon can be many eV wide, and another zero could have counted. Its energy hasn't been tested against measurement."], "values": {"unscreened_plasma_energy_of_free_electrons_eV": 2.01, "polarisation_of_plasmon_and_onset": "none, as they are those of the mean ε", "lowest_plasmon_eV": 14.91, "interband_onset_eV": null, "reflectance_percent": {"450 nm": 55, "550 nm": 55, "633 nm": 57, "650 nm": 57}, "permittivity_at_633_nm": {"ε1": -3.2, "ε2": 20}, "interband_ε2": {"0.5 eV": 78, "0.75 eV": 61, "1 eV": 51, "1.25 eV": 40, "1.5 eV": 30, "2 eV": 20, "3 eV": 16, "5 eV": 7.6}, "plasmonic_quality_−ε1/ε2_at_633_nm": 0.16, "colour_CIELAB": {"L*": 79, "a*": 1, "b*": 0, "C*": 1}, "sunlight_absorbed_by_an_opaque_piece_percent": 39, "daylight_through_a_10_nm_film_percent": 23, "width_of_hyperbolic_range_eV": 0.0, "absorption_of_a_small_sphere_in_water_um2_per_um3": {"400 to 700 nm": 15, "700 to 1350 nm": 4.4}, "mean_interband_ε2_from_800_to_2500_nm": 50}, "structure": {"cell": {"a": 5.135, "b": 6.473, "c": 11.201}, "sites": [["Sc", "2a", 0, 0, 0], ["Sc", "2b", 0.5, 0, 0.338], ["Zr", "2a", 0, 0, 0.507], ["Zr", "4d", 0, 0.2451, 0.7543], ["Zr", "4e", 0.5, 0.2441, 0.5851], ["In", "2b", 0.5, 0, 0.8384]], "relaxed_in": "r²SCAN", "starting_structure": "a calculated one from the Open Quantum Materials Database"}, "ground_state": {"method": "r²SCAN", "program": "dft", "energy_above_hull_meV_per_atom": 92, "magnetic_order": "none"}, "notes_on_the_results": {"notes": ["The free electrons' plasma energy is 2.01 eV (2.0 along a, 2.1 along b and 2.0 along c). With the transitions between bands, the lowest plasmon lies at 14.91 eV, where the mean ε₁ rises through zero and ε₂, with the free electrons' part, is 0.50.", "The mean ε₂ of the transitions between bands is already over 1 at 0.3 eV, the lowest energy that is looked at, so no onset is given. A clear window, in which it stays under 1 just above the plasmon, is looked for only where the plasmon lies under 5 eV.", "At 633 nm, depending on the polarisation, it reflects 62% along a, 54% along b and 53% along c, a contrast of 9 points.", "The absorption of a small sphere of it in water has no strong, clear peak between 0.5 and 5 eV, but rises to 67 μm² per μm³ by 5 eV. The sphere's plasmon needs ε₁ near −3.5 and a small ε₂.", "From 2.28 eV to 2.70 eV, ε₁ is negative for one polarisation and positive for another, and that is the widest of several such stretches. But to count as hyperbolic it has to be larger in size than ε₂ in both, and no such range is 0.05 eV wide. Within that stretch it comes nearest at 2.44 eV, where ε is −6.9 + 18i along a, −1.2 + 18i along b and 1.5 + 17i along c."]}, "run_times": {"this_property": ["r²SCAN single point with independent-particle optics (8 atoms, 336 k-points, 168-point k-mesh for the optics, 137 bands, k·p interpolation between the k-points): 82 s on 4 vCPUs (AMD EPYC)."]}}